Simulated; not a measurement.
{"series": "Responses to fields and strains: Al0.75Sc0.25N with n La on cation sites, in a cell of 48 formula units, as a film at -2% strain", "what_changes": "the number n", "about": "These values are gathered from the members' own records, and the series may have further members that aren't given here. A pair of members is compared in the methods that have both. The methods disagree on it if two put it in opposite orders, each by more than any stated margin, and it's otherwise too close to tell if one is within that margin. Signs are counted likewise. A percentage is null where the mean size is within the margin. Agreement between methods doesn't show that they're right.", "quantities": [{"quantity": "the wurtzite phase's static permittivity along c", "methods_and_checks": ["DFT, for one domain at 0 K, from structures that the learned potential PET-MAD proposed. Each functional has its own relaxations. Against measurements, the static permittivity of stress-free cells in r²SCAN+rVV10 had errors of −35 to +15% (9 values) in AlN and its alloys."], "members": [{"member": "n = 0 (Al36Sc12N48)", "r²SCAN+rVV10": 10.96, "r²SCAN": 10.99, "PBEsol": 11.65, "LDA": 11.43}, {"member": "n = 4 (Al32Sc12La4N48)", "r²SCAN+rVV10": 13.88, "r²SCAN": 13.88, "PBEsol": 14.75, "LDA": 14.64}, {"member": "n = 8 (Al28Sc12La8N48)", "r²SCAN+rVV10": 15.38, "r²SCAN": 15.54, "PBEsol": 16.26, "LDA": 16.0}], "agreement": {"margin": 0.05, "all methods": {"on_each_member's_sign": {"agree": 3, "disagree": 0}, "on_each_pair's_order": {"agree": 3, "disagree": 0}}, "r²SCAN against r²SCAN+rVV10": {"on_each_member's_sign": {"agree": 3, "disagree": 0}, "on_each_pair's_order": {"agree": 3, "disagree": 0}, "mean_difference": 0.0633, "mean_absolute_difference_as_percent_of_the_mean_size": 0.5, "mean_absolute_difference_in_changes_between_members_as_percent_of_their_mean_size": 3.6}, "PBEsol against r²SCAN+rVV10": {"on_each_member's_sign": {"agree": 3, "disagree": 0}, "on_each_pair's_order": {"agree": 3, "disagree": 0}, "mean_difference": 0.813, "mean_absolute_difference_as_percent_of_the_mean_size": 6.1, "mean_absolute_difference_in_changes_between_members_as_percent_of_their_mean_size": 4.3}, "LDA against r²SCAN+rVV10": {"on_each_member's_sign": {"agree": 3, "disagree": 0}, "on_each_pair's_order": {"agree": 3, "disagree": 0}, "mean_difference": 0.617, "mean_absolute_difference_as_percent_of_the_mean_size": 4.6, "mean_absolute_difference_in_changes_between_members_as_percent_of_their_mean_size": 6.6}}}, {"quantity": "the wurtzite phase's e33, in C/m²", "methods_and_checks": ["DFT, for one domain at 0 K, from structures that the learned potential PET-MAD proposed. Each functional has its own relaxations. Against measurements, the constants e of stress-free cells in r²SCAN+rVV10 had errors of −13 to +24% (14 values) in AlN and its alloys."], "members": [{"member": "n = 0 (Al36Sc12N48)", "r²SCAN+rVV10": 1.66, "r²SCAN": 1.59, "PBEsol": 1.72, "LDA": 1.83}, {"member": "n = 4 (Al32Sc12La4N48)", "r²SCAN+rVV10": 1.9, "r²SCAN": 1.82, "PBEsol": 2.02, "LDA": 2.15}, {"member": "n = 8 (Al28Sc12La8N48)", "r²SCAN+rVV10": 1.44, "r²SCAN": 1.41, "PBEsol": 1.56, "LDA": 1.62}], "agreement": {"margin": 0.015, "all methods": {"on_each_member's_sign": {"agree": 3, "disagree": 0}, "on_each_pair's_order": {"agree": 3, "disagree": 0}}, "r²SCAN against r²SCAN+rVV10": {"on_each_member's_sign": {"agree": 3, "disagree": 0}, "on_each_pair's_order": {"agree": 3, "disagree": 0}, "mean_difference": -0.06, "mean_absolute_difference_as_percent_of_the_mean_size": 3.6, "mean_absolute_difference_in_changes_between_members_as_percent_of_their_mean_size": 10.9}, "PBEsol against r²SCAN+rVV10": {"on_each_member's_sign": {"agree": 3, "disagree": 0}, "on_each_pair's_order": {"agree": 3, "disagree": 0}, "mean_difference": 0.1, "mean_absolute_difference_as_percent_of_the_mean_size": 6.0, "mean_absolute_difference_in_changes_between_members_as_percent_of_their_mean_size": 13.0}, "LDA against r²SCAN+rVV10": {"on_each_member's_sign": {"agree": 3, "disagree": 0}, "on_each_pair's_order": {"agree": 3, "disagree": 0}, "mean_difference": 0.2, "mean_absolute_difference_as_percent_of_the_mean_size": 12.0, "mean_absolute_difference_in_changes_between_members_as_percent_of_their_mean_size": 17.4}}}, {"quantity": "the wurtzite phase's d33 with its plane clamped, in pm/V", "methods_and_checks": ["DFT, for one domain at 0 K, from structures that the learned potential PET-MAD proposed. Each functional has its own relaxations. Against measurements, the constants d of stress-free cells in r²SCAN+rVV10 had errors of −22 to +28% (9 values) in AlN and its alloys."], "members": [{"member": "n = 0 (Al36Sc12N48)", "r²SCAN+rVV10": 5.49, "r²SCAN": 5.25, "PBEsol": 6.19, "LDA": 6.37}, {"member": "n = 4 (Al32Sc12La4N48)", "r²SCAN+rVV10": 7.26, "r²SCAN": 7.01, "PBEsol": 8.49, "LDA": 8.62}, {"member": "n = 8 (Al28Sc12La8N48)", "r²SCAN+rVV10": 5.75, "r²SCAN": 5.71, "PBEsol": 6.73, "LDA": 6.68}], "agreement": {"margin": 0.05, "all methods": {"on_each_member's_sign": {"agree": 3, "disagree": 0}, "on_each_pair's_order": {"agree": 3, "disagree": 0}}, "r²SCAN against r²SCAN+rVV10": {"on_each_member's_sign": {"agree": 3, "disagree": 0}, "on_each_pair's_order": {"agree": 3, "disagree": 0}, "mean_difference": -0.177, "mean_absolute_difference_as_percent_of_the_mean_size": 2.9, "mean_absolute_difference_in_changes_between_members_as_percent_of_their_mean_size": 11.9}, "PBEsol against r²SCAN+rVV10": {"on_each_member's_sign": {"agree": 3, "disagree": 0}, "on_each_pair's_order": {"agree": 3, "disagree": 0}, "mean_difference": 0.97, "mean_absolute_difference_as_percent_of_the_mean_size": 15.7, "mean_absolute_difference_in_changes_between_members_as_percent_of_their_mean_size": 29.9}, "LDA against r²SCAN+rVV10": {"on_each_member's_sign": {"agree": 3, "disagree": 0}, "on_each_pair's_order": {"agree": 3, "disagree": 0}, "mean_difference": 1.06, "mean_absolute_difference_as_percent_of_the_mean_size": 17.1, "mean_absolute_difference_in_changes_between_members_as_percent_of_their_mean_size": 27.1}}}, {"quantity": "the wurtzite phase's thickness coupling kt², in %", "methods_and_checks": ["DFT, for one domain at 0 K, from structures that the learned potential PET-MAD proposed. Each functional has its own relaxations. Against measurements, the coupling of stress-free cells in r²SCAN+rVV10 had errors of −4 to +94% (7 values) in AlN and its alloys."], "members": [{"member": "n = 0 (Al36Sc12N48)", "r²SCAN+rVV10": 8.6, "r²SCAN": 7.9, "PBEsol": 9.4, "LDA": 10.3}, {"member": "n = 4 (Al32Sc12La4N48)", "r²SCAN+rVV10": 10.1, "r²SCAN": 9.4, "PBEsol": 11.6, "LDA": 12.5}, {"member": "n = 8 (Al28Sc12La8N48)", "r²SCAN+rVV10": 5.7, "r²SCAN": 5.5, "PBEsol": 6.8, "LDA": 7.1}], "agreement": {"margin": 0.15, "all methods": {"on_each_member's_sign": {"agree": 3, "disagree": 0}, "on_each_pair's_order": {"agree": 3, "disagree": 0}}, "r²SCAN against r²SCAN+rVV10": {"on_each_member's_sign": {"agree": 3, "disagree": 0}, "on_each_pair's_order": {"agree": 3, "disagree": 0}, "mean_difference": -0.533, "mean_absolute_difference_as_percent_of_the_mean_size": 6.6, "mean_absolute_difference_in_changes_between_members_as_percent_of_their_mean_size": 11.4}, "PBEsol against r²SCAN+rVV10": {"on_each_member's_sign": {"agree": 3, "disagree": 0}, "on_each_pair's_order": {"agree": 3, "disagree": 0}, "mean_difference": 1.13, "mean_absolute_difference_as_percent_of_the_mean_size": 13.9, "mean_absolute_difference_in_changes_between_members_as_percent_of_their_mean_size": 15.9}, "LDA against r²SCAN+rVV10": {"on_each_member's_sign": {"agree": 3, "disagree": 0}, "on_each_pair's_order": {"agree": 3, "disagree": 0}, "mean_difference": 1.83, "mean_absolute_difference_as_percent_of_the_mean_size": 22.5, "mean_absolute_difference_in_changes_between_members_as_percent_of_their_mean_size": 22.7}}}, {"quantity": "the wurtzite phase's C33, in GPa", "methods_and_checks": ["DFT, for one domain at 0 K, from structures that the learned potential PET-MAD proposed. Each functional has its own relaxations. Against measurements, the stiffness of stress-free cells in r²SCAN+rVV10 had errors of −16 to +14% (19 values) in AlN and its alloys."], "members": [{"member": "n = 0 (Al36Sc12N48)", "r²SCAN+rVV10": 302.0, "r²SCAN": 303.0, "PBEsol": 278.0, "LDA": 287.0}, {"member": "n = 4 (Al32Sc12La4N48)", "r²SCAN+rVV10": 261.0, "r²SCAN": 260.0, "PBEsol": 238.0, "LDA": 249.0}, {"member": "n = 8 (Al28Sc12La8N48)", "r²SCAN+rVV10": 250.0, "r²SCAN": 246.0, "PBEsol": 232.0, "LDA": 243.0}], "agreement": {"margin": 1.5, "all methods": {"on_each_member's_sign": {"agree": 3, "disagree": 0}, "on_each_pair's_order": {"agree": 3, "disagree": 0}}, "r²SCAN against r²SCAN+rVV10": {"on_each_member's_sign": {"agree": 3, "disagree": 0}, "on_each_pair's_order": {"agree": 3, "disagree": 0}, "mean_difference": -1.33, "mean_absolute_difference_as_percent_of_the_mean_size": 0.7, "mean_absolute_difference_in_changes_between_members_as_percent_of_their_mean_size": 9.6}, "PBEsol against r²SCAN+rVV10": {"on_each_member's_sign": {"agree": 3, "disagree": 0}, "on_each_pair's_order": {"agree": 3, "disagree": 0}, "mean_difference": -21.7, "mean_absolute_difference_as_percent_of_the_mean_size": 8.0, "mean_absolute_difference_in_changes_between_members_as_percent_of_their_mean_size": 11.5}, "LDA against r²SCAN+rVV10": {"on_each_member's_sign": {"agree": 3, "disagree": 0}, "on_each_pair's_order": {"agree": 3, "disagree": 0}, "mean_difference": -11.3, "mean_absolute_difference_as_percent_of_the_mean_size": 4.2, "mean_absolute_difference_in_changes_between_members_as_percent_of_their_mean_size": 15.4}}}]}